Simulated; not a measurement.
{"formula": "BaTi4O9", "space_group": "Pmmn", "property": "Bader charges", "method": {"name": "r²SCAN, with Bader's analysis of the density", "program": "our DFT code", "known_error": "In our tests on over 100 crystals, our DFT code's and VASP's mean charges of an element differed by 0.01 e in the median, and by about 0.3 e at most, in perchlorates, where our DFT code's match a calculation with all the electrons."}, "notes": ["Sites are numbered by element in the order of the structure's list, and are given only where an element's atoms differ by 0.05 e or more.", "A Bader charge is not an oxidation state: in a salt it's usually smaller, and in an alloy it also counts how the atoms share the space.", "Our own script averages the atoms' charges, and gives any maximum of the density on a bond between two like atoms of a non-metal or metalloid to those atoms.", "The remaining notes are on the crystal's structure and ground state.", "In a wide-gap oxide of Ti, V, Nb, Ta, Mo or W, the gap in r²SCAN is typically 0 to 15% below the measured edge of absorption, by our tests."], "structure": {"origin_choice": 2, "cell": {"a": 3.786, "b": 14.571, "c": 6.324}, "sites": [["Ba", "2a", 0.25, 0.25, 0.2117], ["Ti", "4e", 0.25, 0.538, 0.695], ["Ti", "4e", 0.25, 0.6284, 0.248], ["O", "2b", 0.25, 0.75, 0.1604], ["O", "4e", 0.25, 0.0104, 0.3485], ["O", "4e", 0.25, 0.0993, 0.7594], ["O", "4e", 0.25, 0.5957, 0.9378], ["O", "4e", 0.25, 0.6511, 0.543]], "relaxed_in": "r²SCAN", "starting_structure": "a calculated one from the Materials Project"}, "values": {"mean_charges_e": {"Ba": 1.67, "Ti": 2.33, "O": -1.22}, "charges_of_unlike_sites_e": {"Ti1": 2.3, "Ti2": 2.36, "O1": -1.21, "O2": -1.29, "O3": -1.22, "O4": -1.17, "O5": -1.22}, "mean_basin_volumes_Å3": {"Ba": 24.6, "Ti": 6.9, "O": 13.6}}, "ground_state": {"method": "r²SCAN", "program": "our DFT code", "energy_above_hull_meV_per_atom": 9, "magnetic_order": "none"}, "run_times": {"this_property": ["Our DFT code, r²SCAN single point with Bader charges (28 atoms, 112 k-points): 9 s on 16 vCPUs (AMD EPYC)."]}}